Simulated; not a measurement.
{"formula": "CsReO4", "space_group": "I4_1/amd", "property": "a calculation that gave no result", "of": {"calculation": "band gap's change with temperature"}, "method": {"name": "the non-adiabatic theory of Allen, Heine and Cardona, with r²SCAN's electrons and harmonic phonons from displaced atoms in a supercell", "program": "VASP 6.6.1, and our DFT code for the ground state and the response to a field"}, "notes": ["The remaining notes are on the crystal's structure and ground state.", "A real form can lie above another if it is made at high pressure or temperature. DFT can also misrank two forms, as r²SCAN puts rutile above anatase, and hcp Co above bcc.", "The gap in r²SCAN is typically 20 to 30% too narrow, by our tests."], "caution": "The crystal's structure or ground state is in some doubt; see the notes after the results.", "structure": {"origin_choice": 2, "cell": {"a": 5.912, "c": 14.749}, "sites": [["Cs", "4a", 0, 0.75, 0.125], ["Re", "4b", 0, 0.25, 0.375], ["O", "16h", 0, 0.0101, 0.3079]], "relaxed_in": "r²SCAN", "starting_structure": "a calculated one from the Materials Project"}, "ground_state": {"method": "r²SCAN", "program": "our DFT code", "energy_above_hull_meV_per_atom": 10, "magnetic_order": "none"}, "notes_on_the_results": {"notes": ["In r²SCAN it has an imaginary phonon, of 7i meV, away from Γ, so there are no harmonic vibrations to average over. So soft a mode depends on the functional and the meshes, and needn't mean that the crystal distorts. That phonon's wave vector is (0, 0, 1), in the reciprocal axes of the cell that is given.", "The remaining notes are on the crystal's structure and ground state.", "The crystal lies 10 meV per atom above another structure of this formula, one from the Materials Project in space group Pnma."]}, "run_times": {"this_calculation": ["Our DFT code, r²SCAN single point (12 atoms, 32 k-points): 5 s on 4 vCPUs (AMD EPYC).", "Our DFT code, r²SCAN DFPT permittivity and Born charges with their ground state (12 atoms, 32 k-points, further k-points of its own for the field's response): 14 s on 4 vCPUs (Intel Xeon 6975P-C).", "The learned potential PET-OMAD, relaxation, and quasi-harmonic phonons in supercells (12-atom unit cell): 59 s on 4 vCPUs (Intel Xeon).", "The learned potential PET-MAD, relaxation, and quasi-harmonic phonons in supercells (12-atom unit cell): 85 s on 4 vCPUs (Intel Xeon)."]}}